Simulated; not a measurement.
{"formula": "CeNi9Si4", "space_group": "I4/mcm", "property": "magnetic ground state among collinear orders", "method": {"name": "r²SCAN", "program": "dft", "known_error": "On compounds of Ce, Yb and the actinides in our tests, it told rightly whether a magnet has a net moment or is an antiferromagnet in 29 of 41, and gave moments to 30 of 43 that have no magnetic order. Its competing phases and elements may have used any of our builds. Put on one zero, their energies agreed within 0.13 meV per atom in nine of ten, but about one magnetic run in fifty ended in another state."}, "notes": ["The moments are spins alone, and a site's is that within a sphere whose radius is about 0.4 of its atom's shortest bond.", "r²SCAN leaves the 4f electron of trivalent Ce at the Fermi level, which can make an insulator a metal. A partly filled 4f shell has several states in r²SCAN, and a calculation can end in one that is up to 0.1 eV per atom above the lowest.", "r²SCAN can give a metal moments that are too large, or that the real one lacks, and can choose the wrong order.", "The moment on Ce is the spin alone, without the orbital moment, which opposes the spin and is usually larger."], "caution": "Some of these results are doubtful; see the notes after them.", "values": {"magnetic_order": "antiferromagnetic", "kind_of_order_is_decided_in_this_method": false, "net_moment_μB_per_formula_unit": 0.0, "site_moments_μB": {"Ce": [0.75, -0.75]}, "list_of_orders_from_another_structure_or_filling": [{"order": "the ground state's order (spins opposed in half of the Ce–Ce pairs at 5.49 Å and none at 5.65 Å)", "energy_meV_per_magnetic_atom": -43}, {"order": "spins opposed in half of the Ce–Ce pairs at 5.49 Å and half at 5.65 Å", "energy_meV_per_magnetic_atom": -42}, {"order": "spins opposed in half of the Ce–Ce pairs at 5.49 Å and all at 5.65 Å", "energy_meV_per_magnetic_atom": -42}, {"order": "spins opposed in all of the Ce–Ce pairs at 5.49 Å and none at 5.65 Å", "energy_meV_per_magnetic_atom": -8.5}, {"order": "parallel spins (0.6 μB on Ce)", "energy_meV_per_magnetic_atom": 0}]}, "structure": {"cell": {"a": 7.768, "c": 11.304}, "sites": [["Ce", "4a", 0, 0, 0.25], ["Ni", "4d", 0, 0.5, 0], ["Ni", "16k", 0.0686, 0.2044, 0], ["Ni", "16l", 0.1304, 0.6304, 0.315], ["Si", "16l", 0.1709, 0.6709, 0.1169]], "relaxed_in": "r²SCAN", "starting_structure": "a measured one from the Crystallography Open Database"}, "measured": ["Measurements find no magnetic order, down to 1.8 K, from the heat capacity, on a polycrystal (Sengupta and Sampathkumaran, arXiv:cond-mat/0601577, 2006)."], "ground_state": {"method": "r²SCAN", "program": "dft", "energy_above_hull_meV_per_atom": 0}, "notes_on_the_results": {"notes": ["By their coarse meshes of k-points, the list's energies can be several meV off.", "The magnetic order is undecided, since the lowest states are too close to rank with confidence. One of them has a net moment of 0.8 μB per formula unit, and the values are for another. Spins are opposed in half of the Ce–Ce pairs at 5.49 Å and in none at 5.65 Å. The spins form alternating (110) layers, 5.5 Å apart.", "This is the lowest state found from eight collinear starts. The list's distances and energies, per Ce, are from rougher runs with fewer k-points, on the structure to which parallel spins first relaxed. With the two compared states relaxed and with the full k-points, this state lies 2.1 meV per Ce below parallel spins. The list leaves out further states, from −6.2 up.", "Parallel spins gain 40 meV per Ce by a distortion that changes the crystal's symmetry, to which an opposed order led, and the comparison allows for that. Much of that gain may come from another filling of the f orbitals, and not from the atoms' moves.", "The list is from before parallel spins gained 40 meV per Ce, so its differences hold much of that gain, and aren't couplings of the spins."]}}